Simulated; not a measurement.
{"formula": "BiGaAl2O6", "space_group": "C2/c", "property": "electric field gradients and quadrupole couplings", "method": {"name": "r²SCAN", "program": "dft", "known_error": "In our tests on 74 crystals, 83 quadrupole couplings of various elements lay typically 10% from the measured ones, and within 25% four times in five, though small ones can be far off."}, "notes": ["The gradients are for atoms at rest. Vzz is the tensor's principal value of largest size. A coupling is the size of eQVzz/h, for the isotope's tabulated quadrupole moment Q (Stone, IAEA, INDC(NDS)-0833, 2021, and for Bi arXiv:2503.19488). A site's number counts its element's sites in the structure's order. The gradients are calculated with harder PAW data than usual, which can change the gradients at elements other than Bi by about a tenth.", "Spin–orbit coupling is left out, which can move the gradients at and beside Bi. In our tests it moved some heavy elements' by next to nothing, and Bi's in Bi₂Se₃ by over half.", "The remaining notes are on the crystal's structure and ground state.", "With spin–orbit coupling a gap in r²SCAN is usually too narrow, so it needn't be nearer the real one than the gap without."], "caution": "Some of these results are doubtful; see the notes after them.", "values": {"sites": {"Bi": {"Vzz_1e21_V_per_m2": 30.0, "asymmetry": 0.01, "Vzz_axis": "at 63° to its shortest bond (to O)", "isotope": "209Bi", "quadrupole_coupling_size_MHz": 306, "highest_NQR_line_MHz": 51.0}, "Ga": {"Vzz_1e21_V_per_m2": -10.9, "asymmetry": 0.64, "isotope": "69Ga", "quadrupole_coupling_size_MHz": 45.2, "highest_NQR_line_MHz": 24.1}, "Al": {"Vzz_1e21_V_per_m2": -0.66, "asymmetry": 0.42, "isotope": "27Al", "quadrupole_coupling_size_MHz": 2.33, "highest_NQR_line_MHz": 0.676}, "O1": {"Vzz_1e21_V_per_m2": -7.11, "asymmetry": 0.98, "isotope": "17O", "quadrupole_coupling_size_MHz": 4.4, "highest_NQR_line_MHz": 1.17}, "O2": {"Vzz_1e21_V_per_m2": 2.93, "asymmetry": 0.13, "isotope": "17O", "quadrupole_coupling_size_MHz": 1.82, "highest_NQR_line_MHz": 0.543}, "O3": {"Vzz_1e21_V_per_m2": 2.46, "asymmetry": 0.54, "isotope": "17O", "quadrupole_coupling_size_MHz": 1.52, "highest_NQR_line_MHz": 0.435}}}, "structure": {"cell": {"a": 8.661, "b": 10.683, "c": 6.055, "beta": 116.12}, "sites": [["Bi", "4e", 0, 0.1044, 0.25], ["Ga", "4e", 0, 0.7965, 0.25], ["Al", "8f", 0.1288, 0.4261, 0.1688], ["O", "8f", 0.1003, 0.2671, 0.059], ["O", "8f", 0.1199, 0.4514, 0.4595], ["O", "8f", 0.1317, 0.0782, 0.6875]], "relaxed_in": "r²SCAN", "starting_structure": "a calculated one from the Alexandria database"}, "ground_state": {"method": "r²SCAN", "program": "dft", "energy_above_hull_meV_per_atom": 112, "magnetic_order": "none"}, "notes_on_the_results": {"notes": ["By Löwdin's projections, Bi's p orbital along the axis of Vzz holds 0.43 electrons, and the two across it 0.51 each on average. These counts move charge from anions to cations, so they compare only between sites with like neighbours, and to about 0.03 electron. In our tests an imbalance of under 0.2 electron followed the gradient poorly.", "Where the asymmetry is near 1, Vzz's sign and axis say little.", "The remaining notes are on the crystal's structure and ground state.", "Without spin–orbit coupling, a wide gap in r²SCAN of an oxide of Bi is typically within about 10% of the measured edge of absorption."]}, "run_times": {"this_property": ["r²SCAN single point with electric field gradients (20 atoms, 150 k-points, 800 eV cutoff): 18 s on 16 vCPUs (AMD EPYC).", "r²SCAN single point (20 atoms, 150 k-points): 12 s on 16 vCPUs (AMD EPYC).", "Together these used 8.0 vCPU-minutes."]}}